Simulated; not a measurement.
{"material": "amorphous SiO₂/largely crystalline HfO₂ with an oxide layer of 75% Ho and 25% Ba", "family": "dipole layers between amorphous silica and largely crystalline hafnia", "design": {"dopant": "Ba", "codopant": "Ho", "share": 75}, "added_cations_1e14_per_cm2": {"Ba": 1.81, "Ho": 5.44}, "method": "Learned potentials made this structure. NEP89 quenched the two films, and PET-MAD relaxed them, and then, with every mass set to 25 u, melted the middle of the stack at 5000 K, held it at 3200 K for 4.5 ps, cooled it to 1400 K in 9 ps and then to 100 K, and relaxed it. r²SCAN in our DFT code at 500 eV (PAW, Γ point, dipole correction) then relaxed it for up to 12 steps, towards 0.12 eV/Å. Atoms tagged 0 stayed where the potentials put them, and those tagged 2 moved as one body. The undoped stacks' and crystalline oxides' values were calculated beforehand in our DFT code, with the same PAW files. A threshold shift is the vacuum step of a blank, which is the same stack with a layer of HfO₂, less this stack's. The learned potential is poor for open 4f shells, so it melted Y in place of Ho, and only the DFT relaxation tells the two apart. There Ho is trivalent, with its 4f electrons held in the core, so their levels are left out of the gap.", "check_against_measurements": "This method missed its check: for six elements, differences between mean shifts were 0.32 V off, where 0.25 was allowed and predicting no change gives 0.44. That supports a large change's direction, and not its size. The other quantities are unchecked. No measured shift was compared for Ba. No measured shift was compared for Ho.", "limits": "There is no silicon channel, gate metal or fixed charge, and the layer was put at the interface by hand. The potentials have no explicit long-range electrostatics. PET-MAD's energies favour large dipoles more than r²SCAN's do, so it probably exaggerates differences between layers. The slab's free faces can set its gap. The melt's height is fixed by an assumed volume for each oxide, which the added thickness mostly repeats.", "note": "This is one small glass. Its step scatters from glass to glass by 0.6 to 1.2 V, depending on the layer, so only the mean of many is a prediction. A state's shares are as our DFT code divides it among the atoms, and another division would give other shares.", "caution": "Some of these results are doubtful; see the notes after them.", "zero_of_the_shifts": "The blank only adds HfO₂ to HfO₂, which should shift nothing, yet its vacuum step lies 0.26 ± 0.05 V from that of the stack with no layer, for an unknown cause. So the zero of these shifts is unsure by about that much, and those from the blank were mostly more negative than the measured ones.", "threshold_shift_of_all_cells_V": {"mean": -0.553, "standard_error": 0.078, "cells": 128, "mean_from_the_stack_with_no_layer": -0.289}, "r2SCAN": {"vacuum_step_hafnia_less_silica_eV": -0.18, "slab_gap_eV": 3.621, "highest_filled_state_shares": {"O": 0.93, "Si": 0.0, "Hf": 0.03, "Ba": 0.0, "Ho": 0.04}, "lowest_empty_state_shares": {"O": 0.45, "Si": 0.0, "Hf": 0.55, "Ba": 0.0, "Ho": 0.0}, "threshold_shift_V": -1.443, "largest_force_left_eV_per_angstrom": 0.09, "dopants": {"Ba": {"effective_coordination_number": 5.96, "oxygen_bond_angstrom": 2.728, "share_of_its_oxygens_on_Si": 0.8, "share_of_its_oxygens_on_Hf": 0.33}, "Ho": {"effective_coordination_number": 6.01, "oxygen_bond_angstrom": 2.267, "share_of_its_oxygens_on_Si": 0.45, "share_of_its_oxygens_on_Hf": 0.62}}, "Si_O_Si_bridges": 42, "oxygens_on_one_Si": 12, "O_O_bonds": 0}, "structure_from_the_learned_potentials": {"cell_angstrom": [10.5, 10.5, 29.0], "elements": "O Si O Si O O O Si Si Si Si O O O O O O O Si O O O O O O O O Si Si O O O Si Si Si Si O O O O O Si O Si Si O O Si O O O Si Si Si O O Si O O O O O O O O O O Si Si O O Si O O O O Hf O Hf O Hf O O O O O O O Hf O O O O Hf O Hf Hf Hf Hf Hf O O O O O O O O Hf Hf O O O O O O O O Hf Hf O O Hf O Hf O O Hf O Hf O Hf O O Hf O Hf O Hf Hf O Hf O O Ba O O O O Ho O Ba O O Ho O Ho Ho Ho O O O Ho", "tags": "1110001101110111100011001101110100101100111100011110000000010000010000011221121111111212211212212211222212111121112221121222222221121121221211221111111111111111111", "positions_angstrom": [[4.932, 4.992, 17.751], [3.636, 9.443, 13.74], [6.264, 2.599, 9.441], [8.991, 2.382, 6.254], [5.299, 9.043, 7.153], [9.316, 6.219, 5.168], [2.472, 9.621, 12.486], [8.974, 1.344, 11.709], [4.609, 7.704, 7.736], [2.499, 3.087, 10.905], [5.524, 2.644, 10.89], [2.018, 9.578, 9.878], [9.418, 9.768, 7.516], [10.341, 0.643, 12.206], [7.252, 5.255, 9.764], [3.333, 7.542, 11.231], [3.983, 5.563, 9.402], [3.86, 3.095, 8.041], [1.38, 1.75, 6.613], [6.755, 5.609, 5.16], [1.947, 3.308, 12.385], [4.916, 7.867, 9.319], [10.026, 8.776, 5.167], [5.055, 3.831, 5.902], [6.329, 3.732, 11.764], [8.451, 1.231, 10.131], [8.08, 2.36, 7.608], [4.416, 6.732, 10.39], [9.053, 3.296, 13.806], [0.418, 6.943, 14.516], [10.437, 7.407, 7.366], [5.458, 1.218, 11.579], [5.292, 5.45, 5.834], [2.692, 6.386, 6.185], [2.465, 0.553, 9.282], [8.342, 5.941, 8.794], [5.592, 6.323, 11.387], [9.664, 6.145, 9.895], [0.071, 2.704, 6.526], [8.96, 0.892, 5.55], [1.973, 3.987, 9.648], [2.123, 8.633, 11.218], [9.001, 2.911, 12.194], [9.906, 7.496, 10.875], [9.948, 10.167, 6.017], [8.339, 5.241, 7.353], [8.464, 3.611, 5.335], [7.429, 1.638, 8.9], [8.843, 7.918, 11.976], [0.915, 7.593, 11.483], [4.084, 3.349, 10.786], [4.161, 2.634, 6.519], [5.199, 0.071, 7.668], [8.218, 5.172, 5.734], [0.951, 0.298, 6.015], [2.693, 2.35, 5.848], [10.4, 7.28, 5.735], [2.547, 5.174, 7.278], [3.906, 0.121, 8.646], [10.031, 8.784, 9.83], [8.208, 7.57, 8.635], [5.4, 6.366, 7.201], [3.919, 6.022, 5.151], [6.625, 0.3, 8.376], [1.715, 1.569, 8.176], [2.352, 1.47, 10.623], [4.995, 1.237, 6.542], [9.597, 8.398, 8.365], [3.162, 4.442, 8.606], [3.12, 7.67, 7.079], [1.366, 6.71, 5.333], [6.848, 5.219, 11.379], [5.46, 2.3, 15.556], [1.833, 9.656, 23.845], [1.834, 6.159, 23.849], [10.059, 2.884, 19.958], [0.61, 4.437, 19.145], [1.831, 2.656, 23.845], [0.408, 2.016, 16.541], [0.212, 6.235, 20.002], [9.624, 0.545, 19.557], [7.83, 1.505, 19.527], [9.274, 8.942, 15.05], [5.319, 6.022, 20.24], [0.919, 8.423, 17.281], [4.238, 4.409, 21.836], [5.529, 9.685, 20.208], [9.488, 4.414, 21.834], [2.984, 7.907, 23.421], [0.51, 9.676, 20.228], [9.041, 1.151, 16.474], [9.491, 7.906, 21.836], [8.661, 9.387, 19.01], [2.98, 0.907, 23.418], [6.759, 0.909, 22.032], [9.081, 7.362, 19.518], [0.398, 9.657, 22.316], [5.649, 6.158, 22.32], [1.876, 9.355, 18.673], [4.844, 7.848, 19.602], [9.485, 0.913, 21.833], [1.513, 4.409, 22.031], [9.524, 9.661, 23.784], [9.522, 2.661, 23.785], [7.575, 3.564, 17.854], [9.526, 6.158, 23.791], [7.918, 0.504, 12.669], [6.171, 7.801, 18.136], [0.913, 8.597, 15.366], [7.973, 3.618, 19.879], [6.763, 4.41, 22.03], [3.629, 0.495, 14.323], [2.45, 4.194, 19.343], [6.011, 2.988, 20.258], [4.234, 0.908, 21.835], [7.085, 6.158, 23.848], [4.275, 9.659, 23.793], [8.893, 7.106, 17.653], [7.176, 2.032, 16.51], [8.23, 0.909, 23.417], [0.264, 3.864, 17.291], [4.275, 6.156, 23.789], [8.234, 7.908, 23.42], [1.518, 7.908, 22.029], [2.981, 4.406, 23.419], [7.082, 2.66, 23.846], [6.765, 7.907, 22.031], [5.645, 2.66, 22.319], [7.084, 9.657, 23.846], [5.778, 1.019, 19.418], [2.145, 2.402, 15.668], [5.646, 9.657, 22.32], [6.25, 0.562, 17.572], [7.174, 0.045, 15.212], [0.395, 2.659, 22.316], [7.194, 7.033, 15.604], [8.232, 4.409, 23.419], [1.509, 0.908, 22.029], [9.073, 0.332, 14.489], [0.397, 6.159, 22.32], [2.973, 7.818, 19.195], [4.411, 4.217, 19.404], [4.24, 7.914, 21.838], [4.272, 2.658, 23.788], [1.656, 4.889, 14.594], [0.617, 0.843, 18.177], [3.39, 10.271, 17.938], [8.019, 5.604, 19.613], [7.774, 2.561, 14.508], [5.86, 1.019, 13.743], [9.486, 4.713, 14.345], [6.69, 9.144, 11.122], [10.267, 2.298, 14.395], [4.36, 2.257, 18.642], [1.633, 1.292, 13.374], [2.882, 8.456, 14.759], [8.727, 6.801, 14.053], [3.826, 1.407, 16.646], [6.92, 5.824, 17.376], [0.69, 0.112, 15.028], [7.845, 5.618, 12.488], [5.131, 9.289, 13.202], [7.609, 8.89, 16.802]]}, "structure_after_r2SCAN": {"cell_angstrom": [10.5, 10.5, 29.0], "elements": "O Si O Si O O O Si Si Si Si O O O O O O O Si O O O O O O O O Si Si O O O Si Si Si Si O O O O O Si O Si Si O O Si O O O Si Si Si O O Si O O O O O O O O O O Si Si O O Si O O O O Hf O Hf O Hf O O O O O O O Hf O O O O Hf O Hf Hf Hf Hf Hf O O O O O O O O Hf Hf O O O O O O O O Hf Hf O O Hf O Hf O O Hf O Hf O Hf O O Hf O Hf O Hf Hf O Hf O O Ba O O O O Ho O Ba O O Ho O Ho Ho Ho O O O Ho", "tags": "1110001101110111100011001101110100101100111100011110000000010000010000011221121111111212211212212211222212111121112221121222222221121121221211221111111111111111111", "positions_angstrom": [[4.992, 4.667, 17.428], [3.73, 9.315, 13.56], [6.284, 2.616, 9.407], [8.991, 2.382, 6.254], [5.299, 9.043, 7.153], [9.316, 6.219, 5.168], [2.503, 9.561, 12.378], [9.072, 1.254, 11.61], [4.609, 7.704, 7.736], [2.517, 3.069, 10.911], [5.542, 2.613, 10.856], [2.005, 9.546, 9.799], [9.418, 9.768, 7.516], [10.436, 0.534, 12.076], [7.227, 5.249, 9.718], [3.365, 7.509, 11.17], [4.029, 5.535, 9.378], [3.86, 3.095, 8.041], [1.38, 1.75, 6.613], [6.755, 5.609, 5.16], [1.975, 3.239, 12.398], [4.964, 7.834, 9.309], [10.026, 8.776, 5.167], [5.055, 3.831, 5.902], [6.351, 3.682, 11.747], [8.512, 1.195, 10.044], [8.08, 2.36, 7.608], [4.468, 6.692, 10.381], [9.14, 3.124, 13.754], [0.563, 6.76, 14.228], [10.437, 7.407, 7.366], [5.512, 1.157, 11.469], [5.292, 5.45, 5.834], [2.692, 6.386, 6.185], [2.462, 0.54, 9.269], [8.342, 5.941, 8.794], [5.622, 6.264, 11.394], [9.673, 6.112, 9.844], [0.071, 2.704, 6.526], [8.96, 0.892, 5.55], [1.986, 3.985, 9.662], [2.143, 8.578, 11.121], [9.087, 2.803, 12.127], [9.937, 7.438, 10.847], [9.948, 10.167, 6.017], [8.339, 5.241, 7.353], [8.464, 3.611, 5.335], [7.438, 1.633, 8.888], [8.908, 7.854, 11.974], [0.966, 7.511, 11.364], [4.102, 3.32, 10.783], [4.161, 2.634, 6.519], [5.199, 0.071, 7.668], [8.218, 5.172, 5.734], [0.951, 0.298, 6.015], [2.693, 2.35, 5.848], [10.4, 7.28, 5.735], [2.547, 5.174, 7.278], [3.906, 0.121, 8.646], [10.016, 8.764, 9.834], [8.208, 7.57, 8.635], [5.4, 6.366, 7.201], [3.919, 6.022, 5.151], [6.625, 0.3, 8.376], [1.715, 1.569, 8.176], [2.372, 1.446, 10.614], [4.995, 1.237, 6.542], [9.597, 8.398, 8.365], [3.162, 4.442, 8.606], [3.12, 7.67, 7.079], [1.366, 6.71, 5.333], [6.876, 5.159, 11.342], [5.554, 2.032, 15.416], [1.815, 9.286, 23.522], [1.816, 5.788, 23.527], [10.101, 2.516, 19.668], [0.664, 4.102, 18.917], [1.814, 2.286, 23.523], [0.522, 1.705, 16.364], [0.233, 5.894, 19.714], [9.637, 0.224, 19.253], [7.849, 1.206, 19.154], [9.376, 8.712, 14.899], [5.33, 5.672, 19.922], [1.01, 8.08, 17.013], [4.22, 4.039, 21.513], [5.547, 9.319, 19.908], [9.47, 4.044, 21.512], [2.966, 7.537, 23.098], [0.452, 9.259, 19.908], [9.128, 0.871, 16.324], [9.474, 7.536, 21.514], [8.629, 9.081, 18.709], [2.963, 0.537, 23.095], [6.741, 0.539, 21.71], [9.122, 7.065, 19.216], [0.38, 9.286, 21.993], [5.631, 5.788, 21.997], [1.926, 9.012, 18.429], [4.844, 7.499, 19.292], [9.467, 0.543, 21.51], [1.495, 4.039, 21.708], [9.507, 9.29, 23.461], [9.505, 2.291, 23.463], [7.66, 3.337, 17.601], [9.508, 5.788, 23.469], [8.005, 0.389, 12.522], [6.191, 7.467, 17.847], [1.013, 8.389, 15.123], [8.0, 3.338, 19.622], [6.745, 4.04, 21.707], [3.745, 0.356, 14.146], [2.509, 3.894, 19.011], [6.045, 2.648, 19.947], [4.217, 0.538, 21.513], [7.068, 5.788, 23.526], [4.258, 9.289, 23.471], [8.938, 6.805, 17.352], [7.257, 1.736, 16.384], [8.212, 0.539, 23.095], [0.365, 3.585, 17.05], [4.258, 5.786, 23.466], [8.217, 7.537, 23.097], [1.5, 7.538, 21.707], [2.963, 4.036, 23.097], [7.064, 2.29, 23.524], [6.748, 7.537, 21.709], [5.627, 2.289, 21.997], [7.066, 9.287, 23.524], [5.795, 0.663, 19.154], [2.257, 2.114, 15.509], [5.628, 9.287, 21.998], [6.248, 0.196, 17.311], [7.263, -0.205, 14.996], [0.378, 2.289, 21.994], [7.225, 6.814, 15.358], [8.215, 4.039, 23.096], [1.492, 0.538, 21.706], [9.16, 0.095, 14.329], [0.38, 5.789, 21.997], [2.964, 7.429, 18.918], [4.468, 3.885, 19.07], [4.222, 7.544, 21.516], [4.254, 2.288, 23.465], [1.734, 4.68, 14.735], [0.728, 0.503, 17.971], [3.472, 9.905, 17.725], [8.03, 5.323, 19.345], [7.862, 2.353, 14.417], [5.967, 0.856, 13.601], [9.524, 4.54, 14.324], [6.818, 9.087, 10.976], [10.358, 2.119, 14.295], [4.396, 1.914, 18.36], [1.73, 1.176, 13.273], [3.014, 8.318, 14.587], [8.844, 6.612, 13.951], [3.925, 1.034, 16.415], [6.968, 5.549, 17.085], [0.782, -0.078, 14.858], [7.986, 5.511, 12.348], [5.208, 9.167, 12.982], [7.614, 8.61, 16.577]]}, "notes_on_the_results": {"known_limit": "Where our DFT code holds a lanthanide's 4f shell in the core, it uses pslibrary's PAW files with an added f projector. That projector was set by agreement with VASP, so a repeat in VASP isn't wholly independent. "}, "run_times": ["melt and quench of 2 cells with the learned potential PET-MAD, 64 runs (163 atoms): 2,783 to 5,676 s each on 4 vCPUs (AMD EPYC, Intel Xeon).", "r²SCAN relaxation in our DFT code, 128 runs (163 atoms): 131 to 1,271 s each on 16 vCPUs (AMD EPYC, Intel Xeon).", "HSE06 single point in our DFT code, 4 runs (163 atoms): 660 to 1,453 s each on 16 vCPUs (Intel Xeon)."]}